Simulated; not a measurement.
{"property": "XPS core-level shifts at a defect", "host": "rock-salt MgO", "formula": "MgO", "space_group": "Fm-3m", "defect": "Pb on a site of Mg", "symbol": "Pb_Mg(+2)", "charge": 2, "series": ["Core-level shifts of the host's atoms around a guest on a site of Mg in rock-salt MgO"], "method": "Every value is calculated by DFT, and not measured, in the plane-wave PAW program VASP 6.6.1. The cell has 160 sites, on a lattice from r²SCAN in our DFT code, with one mean-value k-point, a cutoff of 410 eV and the PAW files Mg_GW, O and Pb_d. The start is the lowest state of this charge in an earlier search of many sites, shapes and spins, in r²SCAN and HSE06. Its relaxation is in the meta-GGA r²SCAN, as a closed shell. That state's bonds, charges and core levels are used to choose at most three atoms, within 5.5 Å of the defect. On that structure, r²SCAN, the screened hybrid HSE06 and the GGA PBEsol give each one's binding energy as the difference of two total energies (ΔSCF), without and with a whole core hole. Its electron leaves the cell, the valence electrons relax, and the atoms and the other core electrons are held. The hole has no spin, and there is no spin–orbit coupling. Such an energy holds a constant of the PAW file, so only its shift is given, from a reference in the same supercell. Our own code aligns each cell with the perfect one by its far atoms' core levels, and takes out the potential of a charged defect's images, as Kumagai and Oba's point charges (Phys. Rev. B 89, 195205) in the crystal's calculated static permittivity. Bader charges are from critic2, with the smooth valence density summed in the whole density's basins, so they can differ from all-electron ones. The warm-ups start from neutral atoms' density, which in a charged cell draws a harmless warning from VASP's mixer (BRMIX).", "definitions": "A positive shift is to a higher binding energy. It's that between two peaks of one sample, with one Fermi level, in the limit of few defects. A defect that moves the Fermi level also moves all the peaks together, which isn't counted. A charged defect's own potential is counted, with no screening by free carriers or by a nearby defect of the other sign. The initial-state part is from the Kohn–Sham core level in the ground state, and the screening part is the rest, which is negative where the electrons screen the hole better than at the reference. The final state is the one that an SCF with a closed shell reached, and there are no satellites, widths or intensities. Few atoms lie beside a dilute defect, so a shift doesn't show that its peak could be seen. A small v is a vacancy.", "lab_check": "This method missed its lab check, whose mark was a mean miss of 25%. On 36 shifts of a host's atom with one or two known bonds changed, r²SCAN's mean miss was 0.63 eV, or 56% of the measured shifts' mean size (59% in HSE06 and 52% in PBEsol). Of the 34 that were measured at 0.3 eV or more, it gave 33 the right sign and 1 almost no shift, but it gave the smaller shift of Si–H in silicon the wrong sign. All are lines of O, C, Si, Ge or As, so no metal's line was checked, and none was measured at a lone defect in a bulk crystal. They are of the same bond at a surface, at an interface or in a film, where its strain, screening and charge differ. Our shift was too large in 13 of the 14 where our defect was charged (mostly O–H), and too small in 15 of the 22 where it was neutral. On 6 shifts between two forms of a guest, mostly in heavily doped or implanted samples, r²SCAN's mean miss was 2.55 eV (89%), with every sign right. Most of that miss is from two shifts in SiO₂ between forms of opposite charge, which it made about 2.5 times too large.", "known_error": "In our tests in r²SCAN, a cell about twice as large moved 35 shifts at 16 charged defects by a mean 0.02 eV (1.5% of their mean size) and at most 0.08, and 12 shifts at 6 neutral ones by a mean 0.04 eV (6%) and at most 0.15, at a deep defect in silicon. A cutoff of 600 eV with harder PAW files for the light elements moved 20 shifts by a mean 0.01 eV (0.7%). Like atoms' core levels in the perfect cells differ by up to 0.04 eV, and mostly by under 0.01, so a shift of under 0.1 eV means little. Searching 47 defects again, with three times the random moves, found a state that was over 0.1 eV lower at 5 of their 154 stable charges (3%), all in oxides.", "notes": ["Pb's own line isn't given, as this defect is the reference for Pb's other forms in this crystal.", "In our test on one pair of gas molecules, the frozen core of this PAW file for Mg made the Mg 2p shift 13% larger than all-electron ΔSCF's in PySCF."], "lines": [{"line": "O 1s", "atom": "O3", "which": "the O whose bonds the defect changes most, or one of several such, which is on or near a site of its own, 2.1 Å from the nearest part of the defect", "neighbours_in_r²SCAN": "5 Mg at 2.12 to 2.17 Å and 1 Pb at 2.14 Å", "Bader_charge_in_r²SCAN_e": -1.48, "against": "the line of O in the perfect crystal", "shift_eV": {"r²SCAN": 1.44, "HSE06": 1.49, "PBEsol": 1.38}, "agreement_between_methods": "The three methods agree on the sign. They span 0.11 eV, or 8% of their mean size.", "parts_in_r²SCAN_eV": {"initial_state": 2.04, "screening": -0.6}, "alignment_and_images_included_in_r²SCAN_eV": 0.86, "reference_sites_in_r²SCAN": [{"neighbours": "6 Mg at 2.10 Å", "Bader_charge_e": -1.67}]}, {"line": "Mg 2p", "atom": "Mg8", "which": "of the Mg at and around the defect, the one with the largest initial-state shift, which is on or near a site of its own, 3.1 Å from the nearest part of the defect", "neighbours_in_r²SCAN": "6 O at 2.04 to 2.17 Å", "Bader_charge_in_r²SCAN_e": 1.67, "against": "the line of Mg in the perfect crystal", "shift_eV": {"r²SCAN": 0.9, "HSE06": 0.9, "PBEsol": 0.87}, "agreement_between_methods": "The three methods agree on the sign. They span 0.03 eV, or 3% of their mean size.", "parts_in_r²SCAN_eV": {"initial_state": 0.92, "screening": -0.02}, "alignment_and_images_included_in_r²SCAN_eV": 0.84, "reference_sites_in_r²SCAN": [{"neighbours": "6 O at 2.10 Å", "Bader_charge_e": 1.67}]}], "structure_in_r²SCAN": {"shape": "One Pb lies on a 6-fold site of Mg, with 6 O at 2.14 to 2.15 Å.", "largest_force_eV_per_Å": 0.02, "triplet_above_the_closed_shell_at_this_structure_and_k_point_eV": 3.63, "nearest_and_most_shifted_atoms": {"columns": "atom, x, y and z (Å from the defect's middle), Bader charge (e), and initial-state shift (eV; Mg 2p and O 1s) from its own site in the perfect crystal, or for one of the defect's own atoms from its reference", "rows": ["Pb1 0.000 0.000 0.000 +2.04 –", "O2 0.001 0.000 -2.144 -1.48 +2.04", "O3 -0.001 0.000 2.145 -1.48 +2.04", "O4 2.145 0.000 0.001 -1.48 +2.04", "O5 -2.145 0.000 -0.001 -1.48 +2.04", "O6 0.000 2.146 0.000 -1.48 +2.04", "O7 0.000 -2.146 0.000 -1.48 +2.04", "Mg8 2.173 0.000 -2.172 +1.67 +0.92", "Mg9 -2.173 0.000 2.172 +1.67 +0.92", "Mg10 -2.172 0.000 -2.173 +1.67 +0.92", "Mg11 2.172 0.000 2.173 +1.67 +0.92", "Mg12 2.173 -2.174 0.001 +1.67 +0.92", "Mg13 -2.173 2.174 -0.001 +1.67 +0.92", "Mg14 2.173 2.174 0.001 +1.67 +0.92", "Mg15 -2.173 -2.174 -0.001 +1.67 +0.92", "Mg16 -0.001 -2.174 2.173 +1.67 +0.92"]}, "primitive_cell_Å": ["2.1019 -2.1019 0.0000", "-2.1019 0.0000 -2.1019", "2.1019 2.1019 0.0000"], "supercell_matrix": [[1, 4, 5], [-1, -2, 3], [3, -2, -1]], "nearest_image_Å": 12.6}, "run_times": ["r²SCAN relaxation in VASP, with core levels and a triplet's single point (160 atoms): 454 s on 16 vCPUs (Intel Xeon).", "r²SCAN relaxation of the perfect cell in VASP, with core levels and Bader charges (160 atoms): 262 s on 16 vCPUs (AMD EPYC).", "r²SCAN single point in VASP, and its Bader charges in critic2, 2 runs (160 atoms): 240 to 300 s each on 16 vCPUs (AMD EPYC, Intel Xeon).", "r²SCAN single points without a core hole and with each, in VASP, from a semilocal warm-up, 3 runs (160 atoms): 244 to 448 s each on 16 vCPUs (AMD EPYC).", "HSE06 single point without a core hole, in VASP, from a semilocal warm-up, 2 runs (160 atoms): 462 to 584 s each on 16 vCPUs (AMD EPYC, Intel Xeon).", "HSE06 single point with a core hole, in VASP, from a semilocal warm-up, 4 runs (160 atoms): 484 to 730 s each on 16 vCPUs (AMD EPYC, Intel Xeon).", "PBEsol single points without a core hole and with each, in VASP, from a semilocal warm-up, 3 runs (160 atoms): 115 to 276 s each on 16 vCPUs (AMD EPYC, Intel Xeon).", "PBEsol single point without a core hole, in VASP, from a semilocal warm-up (160 atoms): 59 s on 16 vCPUs (AMD EPYC)."]}